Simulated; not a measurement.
{"subject": "A step of wet etching: the Si–O bond of Si(CH₃)₂F–OSiH₃, attacked in water by water, helped by H₃PO₄, with 3 further water molecules", "context": "The cluster is a free molecule that stands for one site of a low-k organosilicate, with no lattice to hold it. The etchant is met in hot phosphoric acid. Clusters and etchants are crossed systematically, so this needn't be a workable etch, and one step's rate isn't a film's etch rate.", "cluster_smiles": "C[Si:1](C)(F)[O:2][SiH3]", "etchant_smiles": "[OH2:3].OP(O)(O)=O", "numbered_atoms": "1 is the centre, 2 leaves it, and 3 or an atom like it attacks. Protons on N, O, S and halogens are free to move, so the names are of the starting forms.", "total_charge": 0, "method": {"search": "A learned potential (OrbMol-v2), with a correction for the solvent that we fitted to DFT, searched at random for the complexes, intermediates and saddles, with protons passing directly or by way of the other molecules. It kept only paths on which the named etchant breaks the named bond, though a water may bind the centre too, and which leave the cluster's other bonds whole. So an attack by another of the molecules, on another bond or on a capping group may be faster. Most of that search ran on a quicker network that we taught to copy the potential, which then refined the lowest. All structures are closed shells, so no path by way of radicals, or of the solid's own electrons and holes, was searched.", "structures_and_vibrations": "B3LYP-D4 in PySCF, in a C-PCM continuum of water with SMD's radii (but at least 2 Å for metals), then converged the lowest candidates, followed each saddle downhill to both its ends by relaxations in short steps, and gave the vibrations, by differences of its forces. Its basis is def2-SVP on H to F, and def2-TZVP on heavier atoms without the main groups' f functions, with diffuse functions on N, chalcogens and halogens. Every structure, vibration and energy here is from DFT or beyond. ", "energies": "Final energies are single points by PySCF, in the def2-TZVPD basis with density fitting, in SMD's continuum of water at 25 °C, with SMD18's radii for Br and I and at least 2 Å for each metal. Elements past Kr have def2's scalar-relativistic core potentials, and there is no other relativity, no spin–orbit coupling and no counterpoise correction. The second continuum is C-PCM, with 1.2 times the van der Waals radii (1.32 Å for H, and at least 2.4 Å for metals) and no surface tensions. The values in a vacuum are on the same structures. There most ions with two or more negative charges don't bind their last electrons, which only the basis holds in. CCSD(T) is a composite estimate of its basis limit in a vacuum, with ωB97M-V's solvation energy added: Hartree–Fock in quadruple zeta, MP2's correlation extrapolated from triple and quadruple zeta (both by PySCF), and Psi4's DLPNO-CCSD(T) less its local MP2 in triple zeta, with its normal cut-offs, but for a tight one on pairs and looser ones on triples. The bases are jun-cc-pV(n+d)Z for H, B to F and Al to Cl, cc-pwCVnZ for the d block, and aug-cc-pwCVnZ less its highest diffuse shell for the heavier p block, with core potentials from Cu on. The d block's outer cores and the heavier p block's d shells are correlated, and other cores are frozen. On 14 small reactions of ours, the local approximation was 0.014 eV (0.6% of their mean size) from canonical CCSD(T) on average, and at most 0.04 eV (3%), and bound every complex a little too weakly.", "charges_and_bond_orders": "Charges, Wiberg's bond orders (both in intrinsic atomic orbitals) and frontier levels are ωB97M-V's in SMD. Atoms are numbered by their lines in that point's own structure, and angles are in degrees.", "free_energies": "A free energy adds to each method's energy the zero-point and thermal terms of a rigid rotor and harmonic oscillator, with Grimme's free-rotor entropy for soft modes, at 1 mol/L. Each state is the lowest arrangement that was found for it, with no symmetry number or entropy of conformers, so values are for one bond. Changes of conformer and of hydrogen bonds, the moves of protons away from an intermediate's centre or within the reactants' and products' complexes, and a metal's uptake of water are all taken to be fast.", "barriers_and_rates": "The barrier is the largest rise in free energy along the path, from the separate reactants, their complex, or any intermediate that is reached before that rise's top. B3LYP-D4, with estimated thermal terms, judges which minima off the path are so reached. But where such a minimum seemed deep enough to raise the barrier, and its way in lay within about 30 kJ/mol of that top, ωB97M-V at 25 °C settles it for all methods. Every method's barrier is along the path that is lowest by ωB97M-V, which needn't be its own lowest. Rates are Eyring's, with no tunnelling or recrossing. The continuum is that of pure water at 25 °C at every temperature, which is a rough stand-in for a hot or concentrated bath, and its own entropy is counted in the energy. Bringing molecules together costs a gas's entropy here, so a barrier from the separate reactants probably grows too fast with temperature, by roughly 15 kJ/mol in 100 K, and these rates give no reliable activation energy."}, "known_errors": "These calculations missed their check against measurements, in every method. On 31 measured rates of molecules in water, ωB97M-V's barriers are 13 kJ/mol (17%) off on average, which is over a hundredfold in rate. It orders 49 of 53 clearly different pairs of molecules' rates rightly, but its differences are about as far off as the measured ones are large. Against 19 etch rates of Si, Ge and their compounds, each taken as one site's barrier, it's 27 kJ/mol (30%) off, and orders only 16 of 21 clear pairs rightly, so it doesn't predict selectivities. Its 22 activation energies are 30 kJ/mol (51%) too low on average. No molecule tested an oxidation, fluoride's attack on Si, or any bond of Si or Ge but Si–O, and nothing tested HfO₂, ZrO₂, a low-k film or any III–V compound but AlN. For Si–O bonds, ωB97M-V's barriers are 13 kJ/mol (19%) too high on average for four methylsiloxanes with H₃O⁺ and OH⁻, but 30 (30%) too low against six etch rates of silica. Water's own path also runs in such a bath, so a barrier above water's doesn't mean that this etchant slows the step. In our own tests, three new searches in place of the one, with an earlier and less thorough way of following them up, moved 102 barriers by 4 kJ/mol (6%) on average, 13 of them by over 10, and by at most 26. Converging and vibrating the structures again in a triple-zeta basis on every atom moved 21 smaller cases' barriers by 1.2 kJ/mol (1.4%) on average, and by at most 4. The forces leave out the grid's response. Adding it, on a finer grid, moved 34 structures' free energies by 0.3 kJ/mol on average (0.4% of a typical barrier), and by at most 3.", "separate_reactants": {"about": "The zero of every level is the cluster alone at 1 mol/L, and the etchant together with its waters at 1 mol/L, each in the continuum.", "cluster": {"centre": "Si2", "centre's_charge": 1.8, "centre's_neighbours": [{"atoms": "Si2–O5", "group": "O(Si), which leaves", "length_ang": 1.638, "bond_order": 0.74, "charge": -1.01, "hydrogen_bonds_accepted": 0}, {"atoms": "Si2–C1", "group": "CH₃", "length_ang": 1.844, "bond_order": 0.83, "charge": -0.94, "angle_from_the_leaving_atom": 110}, {"atoms": "Si2–C3", "group": "CH₃", "length_ang": 1.846, "bond_order": 0.82, "charge": -0.94, "angle_from_the_leaving_atom": 111}, {"atoms": "Si2–F4", "group": "F", "length_ang": 1.638, "bond_order": 0.61, "charge": -0.6, "hydrogen_bonds_accepted": 0, "angle_from_the_leaving_atom": 105}], "highest_filled_eV": -10.592, "lowest_empty_eV": 0.923}, "etchant_with_its_waters": {"molecules": "H₃PO₄ + 4 H₂O", "highest_filled_eV": -11.133}}, "mechanism": "associative: the centre takes a new group, and the bond breaks afterwards", "lowest_path_found": [{"point": "the reactants' complex", "molecules": "Si₂C₂H₉OF + H₃PO₄ + 4 H₂O", "free_energy_at_25_C_kJ_per_mol": {"ωB97M-V": 31.2, "PBE0-D3(BJ)": 25.5, "r²SCAN-D4": 26.4, "LC-ωPBE-D3(BJ)": 29.0, "ωB97M-V in C-PCM": 34.2}, "energy_without_thermal_terms_by_ωB97M-V_kJ_per_mol": -30.8, "centre": "Si2", "centre's_charge": 1.77, "centre's_neighbours": [{"atoms": "Si2–O5", "group": "O(Si), which leaves", "length_ang": 1.66, "bond_order": 0.71, "charge": -0.99, "hydrogen_bonds_accepted": 1}, {"atoms": "Si2–C1", "group": "CH₃", "length_ang": 1.84, "bond_order": 0.84, "charge": -0.93, "angle_from_the_leaving_atom": 111}, {"atoms": "Si2–C3", "group": "CH₃", "length_ang": 1.839, "bond_order": 0.85, "charge": -0.93, "angle_from_the_leaving_atom": 109}, {"atoms": "Si2–F4", "group": "F", "length_ang": 1.644, "bond_order": 0.6, "charge": -0.57, "hydrogen_bonds_accepted": 1, "angle_from_the_leaving_atom": 104}]}, {"point": "saddle 1", "what": "Between the two ends of its descents, Si2–O13 forms.", "unstable_mode_per_cm": "50i", "that_mode_mostly_changes": ["Si2–O13"], "free_energy_at_25_C_kJ_per_mol": {"ωB97M-V": 63.7, "PBE0-D3(BJ)": 69.1, "r²SCAN-D4": 66.5, "LC-ωPBE-D3(BJ)": 66.0, "ωB97M-V in C-PCM": 68.7}, "energy_without_thermal_terms_by_ωB97M-V_kJ_per_mol": -1.2, "centre": "Si2", "centre's_charge": 1.72, "centre's_neighbours": [{"atoms": "Si2–O5", "group": "O(Si), which leaves", "length_ang": 1.69, "bond_order": 0.67, "charge": -0.98, "hydrogen_bonds_accepted": 1}, {"atoms": "Si2–C1", "group": "CH₃", "length_ang": 1.86, "bond_order": 0.83, "charge": -0.91, "angle_from_the_leaving_atom": 115}, {"atoms": "Si2–C3", "group": "CH₃", "length_ang": 1.86, "bond_order": 0.83, "charge": -0.91, "angle_from_the_leaving_atom": 115}, {"atoms": "Si2–F4", "group": "F", "length_ang": 1.694, "bond_order": 0.53, "charge": -0.62, "hydrogen_bonds_accepted": 0, "angle_from_the_leaving_atom": 94}, {"atoms": "Si2–O13", "group": "OH₂", "length_ang": 2.294, "bond_order": 0.21, "charge": -0.76, "hydrogen_bonds_accepted": 0, "angle_from_the_leaving_atom": 84}]}, {"point": "intermediate 1", "what": "an adduct", "molecules": "Si₂C₂H₁₁O₂F + H₃PO₄ + 3 H₂O", "free_energy_at_25_C_kJ_per_mol": {"ωB97M-V": 61.1, "PBE0-D3(BJ)": 65.3, "r²SCAN-D4": 62.7, "LC-ωPBE-D3(BJ)": 62.0, "ωB97M-V in C-PCM": 66.0}, "energy_without_thermal_terms_by_ωB97M-V_kJ_per_mol": -1.6, "centre": "Si2", "centre's_charge": 1.71, "centre's_neighbours": [{"atoms": "Si2–O5", "group": "O(Si), which leaves", "length_ang": 1.701, "bond_order": 0.66, "charge": -0.98, "hydrogen_bonds_accepted": 1}, {"atoms": "Si2–C1", "group": "CH₃", "length_ang": 1.864, "bond_order": 0.82, "charge": -0.91, "angle_from_the_leaving_atom": 116}, {"atoms": "Si2–C3", "group": "CH₃", "length_ang": 1.865, "bond_order": 0.83, "charge": -0.9, "angle_from_the_leaving_atom": 117}, {"atoms": "Si2–F4", "group": "F", "length_ang": 1.717, "bond_order": 0.49, "charge": -0.64, "hydrogen_bonds_accepted": 0, "angle_from_the_leaving_atom": 92}, {"atoms": "Si2–O13", "group": "OH₂", "length_ang": 2.124, "bond_order": 0.28, "charge": -0.73, "hydrogen_bonds_accepted": 0, "angle_from_the_leaving_atom": 85}], "imaginary_modes_counted_as_real_per_cm": ["23i"]}, {"point": "saddle 2", "what": "Between the two ends of its descents, Si2–O5 breaks, H25 moves from O7 to O12 and H27 moves from O8 to O5.", "unstable_mode_per_cm": "687i", "that_mode_mostly_changes": ["O5–H27", "O8–H27"], "free_energy_at_25_C_kJ_per_mol": {"ωB97M-V": 90.7, "PBE0-D3(BJ)": 86.0, "r²SCAN-D4": 81.1, "LC-ωPBE-D3(BJ)": 86.0, "ωB97M-V in C-PCM": 92.8}, "energy_without_thermal_terms_by_ωB97M-V_kJ_per_mol": 33.1, "centre": "Si2", "centre's_charge": 1.72, "centre's_neighbours": [{"atoms": "Si2–O5", "group": "O(Si), which leaves", "length_ang": 1.943, "bond_order": 0.39, "charge": -0.93, "hydrogen_bonds_accepted": 1}, {"atoms": "Si2–C1", "group": "CH₃", "length_ang": 1.864, "bond_order": 0.83, "charge": -0.91, "angle_from_the_leaving_atom": 92}, {"atoms": "Si2–C3", "group": "CH₃", "length_ang": 1.864, "bond_order": 0.82, "charge": -0.91, "angle_from_the_leaving_atom": 90}, {"atoms": "Si2–F4", "group": "F", "length_ang": 1.72, "bond_order": 0.49, "charge": -0.66, "hydrogen_bonds_accepted": 0, "angle_from_the_leaving_atom": 167}, {"atoms": "Si2–O7", "group": "OH₂", "length_ang": 1.777, "bond_order": 0.55, "charge": -0.69, "hydrogen_bonds_accepted": 0, "angle_from_the_leaving_atom": 82}], "other_changing_bonds": [{"atoms": "O5–H27", "length_ang": 1.217, "bond_order": 0.4}, {"atoms": "O7–H25", "length_ang": 1.023, "bond_order": 0.64}, {"atoms": "O8–H27", "length_ang": 1.198, "bond_order": 0.43}, {"atoms": "O12–H25", "length_ang": 1.547, "bond_order": 0.17}], "other_imaginary_modes_counted_as_real_per_cm": ["10i"]}, {"point": "the products' complex", "molecules": "SiC₂H₇OF + H₃PO₄ + SiH₄O + 3 H₂O", "free_energy_at_25_C_kJ_per_mol": {"ωB97M-V": 36.4, "PBE0-D3(BJ)": 31.0, "r²SCAN-D4": 28.3, "LC-ωPBE-D3(BJ)": 36.5, "ωB97M-V in C-PCM": 35.2}, "energy_without_thermal_terms_by_ωB97M-V_kJ_per_mol": -22.5, "centre": "Si2", "centre's_charge": 1.79, "centre's_neighbours": [{"atoms": "Si2–O5", "group": "OH(Si), which leaves", "length_ang": 3.9, "bond_order": 0, "charge": -0.9, "hydrogen_bonds_accepted": 1}, {"atoms": "Si2–C1", "group": "CH₃", "length_ang": 1.846, "bond_order": 0.82, "charge": -0.94}, {"atoms": "Si2–C3", "group": "CH₃", "length_ang": 1.843, "bond_order": 0.83, "charge": -0.94}, {"atoms": "Si2–F4", "group": "F", "length_ang": 1.636, "bond_order": 0.61, "charge": -0.58, "hydrogen_bonds_accepted": 0}, {"atoms": "Si2–O13", "group": "OH", "length_ang": 1.655, "bond_order": 0.74, "charge": -0.87, "hydrogen_bonds_accepted": 1}]}], "barrier": {"at_25_C_kJ_per_mol": {"ωB97M-V": 90.7, "PBE0-D3(BJ)": 86.0, "r²SCAN-D4": 81.1, "LC-ωPBE-D3(BJ)": 86.0, "ωB97M-V in C-PCM": 92.8}, "range_over_the_methods_kJ_per_mol": 11.7, "that_range_as_percent_of_ωB97M-V's_barrier": 13, "by_ωB97M-V_it_runs": "from the separate reactants to saddle 2", "its_parts_by_ωB97M-V_kJ_per_mol": {"energy_in_a_vacuum": -19.6, "the_continuum": 52.7, "zero_point_energy": -0.7, "thermal_enthalpy": -2.8, "minus_T_times_entropy": 61.2}, "the_same_rise_by_the_structures'_B3LYP-D4_kJ_per_mol": 92.8}, "rates": [{"celsius": 25, "barrier_by_ωB97M-V_kJ_per_mol": 90.7, "log10_of_the_rate_per_second_with_1_mol_per_L_of_etchant": {"ωB97M-V": -3.1, "PBE0-D3(BJ)": -2.3, "r²SCAN-D4": -1.4, "LC-ωPBE-D3(BJ)": -2.3, "ωB97M-V in C-PCM": -3.5}, "log10_of_the_dilute_rate_constant_from_the_separate_reactants_by_ωB97M-V_L_per_mol_s": -3.1}, {"celsius": 80, "barrier_by_ωB97M-V_kJ_per_mol": 102.1, "log10_of_the_rate_per_second_with_1_mol_per_L_of_etchant": {"ωB97M-V": -2.2, "PBE0-D3(BJ)": -1.5, "r²SCAN-D4": -0.8, "LC-ωPBE-D3(BJ)": -1.5, "ωB97M-V in C-PCM": -2.5}}, {"celsius": 160, "barrier_by_ωB97M-V_kJ_per_mol": 118.7, "log10_of_the_rate_per_second_with_1_mol_per_L_of_etchant": {"ωB97M-V": -1.4, "PBE0-D3(BJ)": -0.8, "r²SCAN-D4": -0.2, "LC-ωPBE-D3(BJ)": -0.8, "ωB97M-V in C-PCM": -1.6}}], "net_reaction": {"about": "That bond's reaction with the neutral reagent, between separate molecules in the continuum with no explicit water, each at 1 mol/L but for water, which is pure. Against eight measured equilibria, ωB97M-V's net reactions are 28 kJ/mol (109%) too favourable for the four in which HF replaces a borate's OH, and 6 (47%) off on average for the rest.", "smiles": "C[Si](C)(F)O[SiH3] + O >> C[Si](C)(O)F + O[SiH3]", "free_energy_at_25_C_kJ_per_mol": {"ωB97M-V": 5.1, "PBE0-D3(BJ)": 5.9, "r²SCAN-D4": 4.7, "LC-ωPBE-D3(BJ)": 7.3, "CCSD(T)": 7.5, "ωB97M-V in C-PCM": 5.5}, "energy_without_thermal_terms_by_ωB97M-V_kJ_per_mol": 18.2}, "other_saddles_or_held_points": {"about": "These are the structures' own B3LYP-D4 energies, with no thermal terms, above the reactants' complex. None is on the paths above.", "list": [{"between": ["the products' complex", "an adduct"], "is_a_saddle": true, "energy_kJ_per_mol": 75.6, "changing_bonds_ang": ["Si–O 1.94", "O–H 1.23", "O–H 1.18", "O–H 1.38", "O–H 1.08"]}, {"between": ["the reactants' complex", "an adduct"], "is_a_saddle": true, "energy_kJ_per_mol": 88.4, "changing_bonds_ang": ["Si–O 1.92", "O–H 1.11", "O–H 1.35"]}, {"between": ["the products' complex", "an adduct"], "is_a_saddle": true, "energy_kJ_per_mol": 88.6, "changing_bonds_ang": ["Si–O 2.25", "O–H 1.49", "O–H 1.04"]}, {"between": ["intermediate 1", "an adduct"], "is_a_saddle": true, "energy_kJ_per_mol": 91.3, "changing_bonds_ang": ["O–H 1.20", "O–H 1.22"]}]}, "starts_in_the_search": 10345, "series": ["Si–OSiH₃, with F or CH₃ on the centre, in which what changes is the number of CH₃ groups on the centre", "Si(CH₃)₂F–OSiH₃ with each etchant"], "structures_ang": {"the separate cluster": ["C 0.854 1.786 1.025", "Si 0.630 0.085 0.349", "C -0.235 -1.114 1.454", "F 2.125 -0.522 0.061", "O -0.094 0.168 -1.118", "Si -0.979 -0.533 -2.313", "H -0.127 2.251 1.215", "H 1.411 1.756 1.975", "H 1.407 2.421 0.315", "H 0.296 -1.211 2.414", "H -0.294 -2.110 0.986", "H -1.261 -0.769 1.661", "H -0.070 -1.138 -3.316", "H -1.860 -1.585 -1.748", "H -1.803 0.515 -2.959"], "the reactants' complex": ["C -0.494 -1.552 4.024", "Si -0.939 -1.198 2.273", "C -1.538 -2.608 1.257", "F -2.137 -0.074 2.301", "O 0.310 -0.449 1.477", "Si 1.424 0.764 1.764", "O -2.936 1.105 -0.183", "O 0.331 1.215 -1.650", "P -0.167 -0.146 -2.016", "O 0.128 -0.604 -3.475", "O 0.528 -1.265 -1.130", "O -1.712 -0.308 -1.902", "O 2.924 1.719 -2.402", "O -1.161 3.137 -0.434", "O 2.556 -0.271 -4.214", "H -0.204 -0.633 4.557", "H -1.350 -2.005 4.550", "H 0.350 -2.259 4.066", "H -1.868 -2.266 0.264", "H -0.736 -3.351 1.121", "H -2.386 -3.101 1.759", "H 0.754 2.081 1.682", "H 2.470 0.641 0.730", "H 2.000 0.577 3.115", "H -2.376 1.926 -0.177", "H -2.204 0.252 -1.180", "H 3.122 -1.026 -3.987", "H 1.993 1.636 -2.081", "H 0.507 -1.060 -0.162", "H 2.979 2.602 -2.797", "H -0.553 2.494 -0.873", "H -0.725 3.359 0.403", "H 1.107 -0.514 -3.784", "H -2.820 0.719 0.704", "H 2.825 0.460 -3.596"], "saddle 1": ["C -0.821 -2.211 2.382", "Si -1.528 -1.156 1.022", "C -2.102 -1.809 -0.622", "F -3.037 -0.817 1.714", "O -1.020 0.455 1.018", "Si -1.757 1.764 1.746", "O -2.279 1.793 -2.459", "O 0.937 1.553 -0.405", "P 1.127 1.216 -1.935", "O 2.583 1.681 -2.256", "O 0.277 2.233 -2.776", "O 0.819 -0.211 -2.229", "O 0.529 -1.572 0.093", "O 4.292 0.469 -0.761", "O 2.735 -0.417 1.361", "H -1.512 -2.274 3.235", "H -0.624 -3.231 2.015", "H 0.136 -1.799 2.737", "H -3.199 -1.891 -0.651", "H -1.668 -2.799 -0.830", "H -1.784 -1.132 -1.431", "H -3.045 2.081 1.089", "H -0.825 2.901 1.575", "H -1.968 1.510 3.189", "H -2.689 1.382 -3.238", "H -2.366 1.127 -1.756", "H 0.232 1.036 0.081", "H 3.295 1.198 -1.697", "H -0.722 2.077 -2.699", "H 0.628 -1.165 -0.802", "H 1.285 -1.211 0.608", "H 3.777 0.120 0.007", "H 4.672 -0.313 -1.191", "H 3.199 -0.954 2.023", "H 2.426 0.366 1.845"], "intermediate 1": ["C -0.858 -2.247 2.365", "Si -1.430 -1.160 0.963", "C -2.076 -1.786 -0.671", "F -2.974 -0.772 1.607", "O -0.937 0.467 1.017", "Si -1.695 1.728 1.801", "O -2.250 1.850 -2.568", "O 0.913 1.615 -0.480", "P 1.132 1.166 -1.977", "O 2.603 1.572 -2.305", "O 0.322 2.134 -2.908", "O 0.797 -0.274 -2.172", "O 0.506 -1.522 0.168", "O 4.266 0.426 -0.712", "O 2.663 -0.350 1.423", "H -1.613 -2.316 3.162", "H -0.647 -3.263 1.995", "H 0.076 -1.859 2.800", "H -3.015 -2.339 -0.511", "H -1.372 -2.433 -1.210", "H -2.311 -0.923 -1.316", "H -2.966 2.096 1.137", "H -0.756 2.871 1.713", "H -1.934 1.403 3.226", "H -2.648 1.272 -3.239", "H -2.379 1.377 -1.729", "H 0.234 1.098 0.047", "H 3.296 1.112 -1.704", "H -0.683 2.029 -2.819", "H 0.623 -1.147 -0.745", "H 1.253 -1.143 0.691", "H 3.735 0.118 0.063", "H 4.649 -0.378 -1.096", "H 3.112 -0.876 2.104", "H 2.364 0.452 1.882"], "saddle 2": ["C 2.849 -1.417 1.484", "Si 1.044 -1.077 1.165", "C -0.249 -2.415 1.056", "F 0.680 -0.635 2.787", "O 1.302 -1.176 -0.758", "Si 2.631 -0.890 -1.716", "O 0.584 0.595 0.777", "O -0.779 -1.051 -1.972", "P -1.312 0.383 -2.092", "O -2.766 0.486 -1.530", "O -1.611 0.714 -3.617", "O -0.359 1.377 -1.472", "O -1.203 3.611 -0.098", "O -3.066 0.305 1.016", "O -1.147 2.002 2.043", "H 3.005 -1.712 2.532", "H 3.243 -2.217 0.838", "H 3.450 -0.510 1.304", "H 0.063 -3.221 0.375", "H -1.189 -1.999 0.662", "H -0.458 -2.841 2.048", "H 3.548 -2.054 -1.698", "H 2.135 -0.672 -3.095", "H 3.357 0.313 -1.247", "H 0.302 0.892 -0.160", "H -0.005 1.109 1.429", "H 0.252 -1.161 -1.373", "H -2.861 0.404 -0.512", "H -0.830 0.683 -4.196", "H -2.088 3.883 -0.384", "H -0.956 2.863 -0.694", "H -2.881 -0.596 1.322", "H -2.417 0.879 1.489", "H -1.050 2.410 2.916", "H -1.217 2.736 1.372"], "the products' complex": ["C -0.758 -3.440 2.087", "Si -0.913 -1.884 1.107", "C -2.255 -1.859 -0.156", "F -1.185 -0.681 2.182", "O -1.434 1.852 0.117", "Si -2.030 2.391 1.564", "O -1.847 2.396 -2.519", "O 1.151 1.689 -0.518", "P 1.314 1.108 -1.892", "O 2.798 1.054 -2.378", "O 0.631 1.923 -3.033", "O 0.703 -0.341 -1.968", "O 0.507 -1.503 0.348", "O 4.349 -0.124 -0.682", "O 2.433 0.079 1.284", "H -1.692 -3.658 2.631", "H -0.544 -4.289 1.418", "H 0.063 -3.363 2.819", "H -3.229 -2.085 0.307", "H -2.060 -2.616 -0.933", "H -2.315 -0.872 -0.640", "H -3.231 1.593 1.901", "H -2.431 3.817 1.447", "H -1.006 2.272 2.629", "H -2.435 1.736 -2.918", "H -1.860 2.209 -1.547", "H -0.450 1.794 -0.022", "H 3.440 0.575 -1.738", "H -0.367 2.112 -2.881", "H 0.606 -0.812 -1.077", "H 1.245 -1.060 0.846", "H 3.780 -0.142 0.125", "H 4.500 -1.054 -0.912", "H 2.538 0.368 2.203", "H 1.985 0.816 0.801"]}, "run_times": ["search by a learned potential (OrbMol-v2) plus a model of solvation (35 atoms): 1,095 s on 32 vCPUs (AMD EPYC).", "convergence of saddles, with the descents to their ends, by B3LYP-D4 in C-PCM water, in PySCF, 7 runs (35 atoms): 836 to 2,583 s each on 16 vCPUs (AMD EPYC, Intel Xeon).", "relaxation of the lowest candidates by B3LYP-D4 in C-PCM water, in PySCF, 3 runs (35 atoms): 593 to 1,293 s each on 16 vCPUs (AMD EPYC).", "vibrations by B3LYP-D4 in C-PCM water, in PySCF, 5 runs (35 atoms): 1,152 to 1,563 s each on 32 vCPUs (AMD EPYC).", "def2-TZVPD single points in PySCF, in four functionals in SMD water, and in ωB97M-V also in C-PCM and a vacuum, 9 runs (35 atoms): 746 to 1,486 s each on 8 vCPUs (AMD EPYC, Intel Xeon).", "search by a learned potential (OrbMol-v2) plus a model of solvation, 3 runs (12 to 20 atoms): 17 to 636 s each on 16 vCPUs (AMD EPYC, Intel Xeon).", "relaxation of the lowest candidates by B3LYP-D4 in C-PCM water, in PySCF, 4 runs (3 to 15 atoms): 17 to 198 s each on 4 vCPUs (AMD EPYC).", "vibrations by B3LYP-D4 in C-PCM water, in PySCF, 2 runs (15 to 20 atoms): 158 to 343 s each on 16 vCPUs (AMD EPYC).", "relaxation of the lowest candidates by B3LYP-D4 in C-PCM water, in PySCF (20 atoms): 182 s on 8 vCPUs (AMD EPYC).", "search by a learned potential (OrbMol-v2) plus a model of solvation, 2 runs (3 to 6 atoms): 10 to 18 s each on 4 vCPUs (AMD EPYC).", "vibrations by B3LYP-D4 in C-PCM water, in PySCF, 3 runs (3 to 12 atoms): 7 to 175 s each on 4 vCPUs (AMD EPYC).", "def2-TZVPD single points in PySCF, in four functionals in SMD water, and in ωB97M-V also in C-PCM and a vacuum, 5 runs (3 to 20 atoms): 18 to 464 s each on 4 vCPUs (AMD EPYC, Intel Xeon)."]}